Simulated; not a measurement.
{"formula": "CeAm2Po3", "space_group": "Immm", "property": "orbital make-up of the electronic states", "method": {"name": "r²SCAN+rVV10, with Löwdin's projections of the states", "program": "our DFT code", "known_error": "In our tests on 61 crystals, our DFT code and VASP agreed within 0.05 eV on a centre and 1 point on a share nine times in ten, but another choice of orbitals often changes a share by 10 to 60% of itself, and typically moves a centre by 0.1 eV, or by 0.3 for an early metal's d and 0.7 for a metal's p."}, "notes": ["Our DFT code projects the states on free atoms' orbitals, made orthogonal by Löwdin's method, and our own script averages over energy, so counts and shares are approximate.", "A shell's centre is the mean energy of the middle 80% of its filled states, over all its element's atoms, and its marks are the means around their 10% and 90% points. Its count includes its share of the bonds, so a formally empty shell has one too.", "Energies are from the Fermi level, and states are counted down to −12 eV, or −17 for Ce 5d, Am 6d and Po 6p. A shell may have gaps between its marks, so its centre is a mean and needn't be a level. Weight in a distant band can pull a mark far out, and the centre too.", "In reality the 5f states of Am are much changed by spin–orbit coupling and by correlation, which are left out, so their figures are only a rough guide.", "Densities of states are of both spins, and are converged to about 5%, except beside narrow peaks and in dips. Those at the Fermi level are averaged over about 0.1 eV, so beside a steep edge they take in its tail.", "The rest of the states lies in shells that aren't named, such as most elements' outer s, or in no orbital, as between the atoms. Most metals' empty p shells aren't projected on, so their neighbours' counts and shares take in part of that weight.", "The d shells of Ce and Am are wide enough to take in part of the neighbours' states, so their weight in the filled states and at the Fermi level can be too high.", "These states are calculated without spin–orbit coupling, which would split Ce 4f and Po 6p.", "The remaining notes are on the crystal's structure and ground state.", "One compound that might be among its lowest competing phases, Ce₂Po (structure by analogy, space group Pnma, with 36 atoms in its primitive cell), went uncalculated, so the energy above the hull may be too low.", "Nearly all the compounds of Am and Po from which the hull is built are copies of like elements' compounds, so a missing competing phase is likelier than usual.", "r²SCAN leaves the 4f electron of trivalent Ce at the Fermi level, which can make an insulator a metal. A partly filled 4f shell has several states in r²SCAN, and a calculation can end in one that is up to 0.1 eV per atom above the lowest.", "A partly filled 5f shell has several states in r²SCAN, and a calculation can end in one that is up to 0.1 eV per atom above the lowest, with another gap and another ranking of the magnetic orders. In our tests, r²SCAN's volumes for metals with moments on americium ran from 4 to 15% too large. In our tests against measurement, r²SCAN bound trivalent americium too weakly, by about 0.8 eV for each Am atom, and tetravalent by 0.4. So it can make americium divalent where it really isn't.", "The ground state's moments on americium are the spins alone, without the orbital moments that spin–orbit coupling brings. In trivalent americium, the usual kind, the orbital moment cancels the spin, so americium may really have no moment.", "DFT can miss strong correlation in the 5f bands of americium, so the real states at the Fermi level may be quite different.", "r²SCAN+rVV10 can give a metal moments that are too large, or that the real one lacks, and can choose the wrong order."], "caution": "The crystal's structure or ground state is in some doubt; see the notes after the results.", "values": {"filled_shells": {"Ce 5d": {"electrons_per_atom": 1.9, "centre_eV": -3.14, "lower_mark_eV": -8.3, "upper_mark_eV": -0.5}, "Ce 4f": {"electrons_per_atom": 1.3, "centre_eV": -0.72, "lower_mark_eV": -1.7, "upper_mark_eV": -0.2}, "Am 6d": {"electrons_per_atom": 1.7, "centre_eV": -4.13, "lower_mark_eV": -12.7, "upper_mark_eV": -0.7}, "Am 5f": {"electrons_per_atom": 6.9, "centre_eV": -0.9, "lower_mark_eV": -1.1, "upper_mark_eV": -0.8}, "Po 6p": {"electrons_per_atom": 4.3, "centre_eV": -3.65, "lower_mark_eV": -4.8, "upper_mark_eV": -2.9}}, "states_at_the_fermi_level_per_eV_per_atom": 0.62, "mean_states_per_eV_per_atom_in_ranges_from_the_fermi_level": {"−1.5 to 0 eV": 1.78, "−0.3 to 0 eV": 0.34, "0 to 0.3 eV": 1.15, "0 to 1.5 eV": 1.73}, "shares_at_the_fermi_level_percent": {"Ce 4f": 57, "Am 6d": 17, "Ce 5d": 16, "Am 5f": 5, "Po 6p": 3, "the rest": 2}, "states_at_the_fermi_level_per_eV_per_atom_of_its_element": {"Ce 5d": 0.58, "Ce 4f": 2.11, "Am 6d": 0.32, "Am 5f": 0.099, "Po 6p": 0.036}}, "structure": {"cell": {"a": 4.648, "b": 6.577, "c": 13.973}, "sites": [["Ce", "2a", 0, 0, 0], ["Am", "4i", 0, 0, 0.3329], ["Po", "2d", 0.5, 0, 0.5], ["Po", "4j", 0.5, 0, 0.1671]], "relaxed_in": "r²SCAN+rVV10", "starting_structure": "a guess, made by putting other elements into another crystal's structure, with its cell estimated from like compounds, by learned potentials and a fit to DFT's volumes"}, "ground_state": {"method": "r²SCAN+rVV10", "program": "our DFT code", "energy_above_hull_meV_per_atom": 0, "magnetic_order": "antiferromagnetic"}, "notes_on_the_results": {"notes": ["Within 1.5 eV of the Fermi level the density of states, per eV and atom and averaged over about 0.1 eV, is highest (8.33) at −0.90 eV. It stays above half of that from −1.03 to −0.78 eV. Unaveraged, it is under 0.002, as in a gap or a very light band, from about −2.34 to −1.04 eV.", "The remaining notes are on the crystal's structure and ground state.", "In its magnetic order, a distortion shifts atoms by up to 0.01 Å, which is averaged out in the structure that is given."]}, "run_times": {"this_property": ["Our DFT code, r²SCAN+rVV10 single point with density of states (12 atoms, 144 k-points, 700-point k-mesh for the density of states, spin-polarised): 2.5 min on 16 vCPUs (AMD EPYC)."]}}